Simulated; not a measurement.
{"formula": "VCo3", "space_group": "P6_3/mmc", "property": "relaxed structure and ground state", "method": {"name": "PBE0", "program": "dft", "in_general": "The crystal is relaxed with density functional theory in a plane-wave PAW code, using PBE0, a hybrid functional with a quarter of exact exchange, with spin. DFT starts from a learned potential's guess (PET-MAD or PET-OMat) where that lies near the starting structure, and from the starting structure too where the guess goes far. A few collinear magnetic orders are tried wherever a moment survives, and the relaxation keeps the starting symmetry unless such an order lowers it. All this is at 0 K, for perfectly ordered crystals, without zero-point energy, spin–orbit coupling, a Hubbard U or long-range dispersion forces. Here r²SCAN relaxes each crystal first and searches its magnetic orders. PBE0 then relaxes it again on a coarser k-mesh, and its energy is corrected to the usual mesh by the change that r²SCAN shows between the two. In HSE06, where we tested it, that leaves an error of about 2 meV per atom in an insulator, and up to 20 in a metal. Where both functionals give a crystal no moments and a gap of over 0.15 eV, and r²SCAN shows that the coarser mesh displaces its structure, that is corrected in the same way.", "caveats": ["In a magnetic alloy or element, PBE0 has several states of the d orbitals, and one of lower symmetry may lie below this one. In our tests in HSE06 one did in four of eight such metals, by 0.04 to 0.21 eV per atom.", "The hcp Co that was compared keeps the crystal's symmetry. In our tests in HSE06, a state of its d orbitals with lower symmetry lay up to 0.11 eV per atom below that, though still above fcc Co."]}, "notes": ["In a magnetic alloy or element, PBE0 has several states of the d orbitals, and one of lower symmetry may lie below this one. In our tests in HSE06 one did in four of eight such metals, by 0.04 to 0.21 eV per atom.", "PBE0 began from r²SCAN's result, and ran on a coarser k-mesh. Its energy is corrected to the usual mesh by the change that r²SCAN shows between the two, which in a metal leaves it uncertain by 5 to 20 meV per atom.", "The hcp Co that was compared keeps the crystal's symmetry. In our tests in HSE06, a state of its d orbitals with lower symmetry lay up to 0.11 eV per atom below that, though still above fcc Co."], "values": {"volume_Å3_per_atom": 12.55, "density_g_per_cm3": 7.53, "formation_energy_eV_per_atom": -0.075, "band_gap_eV": 0.0, "magnetic_order": "ferrimagnetic", "net_spin_moment_μB_per_formula_unit": 2.09, "largest_atomic_spin_moment_μB": 2.41}, "structure": {"cell": {"a": 5.196, "c": 12.884}, "sites": [["V", "2b", 0, 0, 0.25], ["V", "4f", "1/3", "2/3", 0.0838], ["Co", "6h", 0.5046, 0.0092, 0.25], ["Co", "12k", 0.1653, 0.3306, 0.5822]], "relaxed_in": "PBE0", "starting_structure": "a calculated one from the Materials Project", "before_relaxation": {"space_group": "P6_3/mmc", "cell": {"a": 4.924, "c": 12.012}, "sites": [["V", "2b", 0, 0, 0.25], ["V", "4f", "1/3", "2/3", 0.089], ["Co", "6h", 0.5047, 0.0094, 0.25], ["Co", "12k", 0.1662, 0.3324, 0.5825]]}}, "notes_on_the_results": {"notes": ["Relaxed VCo₃: space group P6_3/mmc, 24 atoms in the primitive cell, 12.55 Å³ per atom, 7.53 g/cm³", "Neighbours: V1 has 12 Co (6 at 2.60 and 6 at 2.62 Å) [anticuboctahedron]. V2 has 12 Co (6 at 2.60, 3 at 2.62 and 3 at 2.64 Å) [cuboctahedron]. Co1 has 8 Co (2 at 2.53, 4 at 2.62 and 2 at 2.67 Å) and 4 V (2 at 2.60 and 2 at 2.64 Å) [anticuboctahedron]. Co2 has 8 Co (2 at 2.58, 2 at 2.59 and 4 at 2.62 Å) and 4 V (2 at 2.60 and 2 at 2.62 Å) [cuboctahedron]. The shortest V–V distance is 3.69 Å.", "Formation energy: −0.075 eV per atom, from bcc V (space group Im-3m, ferromagnetic in the lowest state that our search found in PBE0, unlike the real metal) and ferromagnetic fcc Co (space group Fm-3m; PBE0 puts this form 130 meV per atom lower than hcp Co).", "Magnetism: ferrimagnetic, with a net moment of 2.09 μB per formula unit (μ₀M = 0.486 T). Spins are parallel out to 2.58 Å, and opposed in all of the Co1–V1 pairs at 2.60 Å and in all of the Co2–V2 pairs at 2.60 Å. The moments within atomic spheres, whose radii are about 0.4 of each atom's shortest bond and so grow with it, are V1 −2.41, V2 −2.33, Co1 1.99, Co2 1.61 μB. This order is the lowest that a search in r²SCAN found from 86 collinear starts.", "r²SCAN had relaxed the crystal to 10.85 Å³ per atom.", "Band gap (PBE0): none, so it is a metal."]}, "run_times": {"this_calculation": ["r²SCAN single point, 2 runs (24 atoms, 50 k-points, spin-polarised): 70 to 73 s each on 4 vCPUs (AMD EPYC).", "r²SCAN single point, 47 runs (24 atoms, spin-polarised): from 16 s to 7.9 min (both of those: 147 k-points, light settings) on 16 vCPUs, summing to 1.8 h.", "r²SCAN single point, 35 runs (spin-polarised, light settings): from 1.8 min to 27 min (both of those: 24 atoms, 147 k-points) on 32 vCPUs, summing to 3.4 h.", "r²SCAN relaxation, 3 runs (spin-polarised): from 27 s (24 atoms, 192 k-points, 5 steps) to 89 s (48 atoms, 128 k-points, 6 steps) on 16 vCPUs, summing to 2.6 min.", "r²SCAN single point, 2 runs (24 atoms): 11 s (147 k-points, light settings) and 28 s (50 k-points, spin-polarised) on 4 vCPUs (AMD EPYC).", "r²SCAN single point, 8 runs (spin-polarised): from 14 s (24 atoms, 147 k-points, light settings) to 1.9 min (48 atoms, 200 k-points) on 16 vCPUs (AMD EPYC), summing to 4.7 min.", "r²SCAN single point, with its SCF unconverged, 23 runs (spin-polarised, light settings): from 2.5 min to 20 min (both of those: 24 atoms, 147 k-points) on 16 vCPUs, summing to 2.8 h.", "PBE0 single point, 3 runs (24 atoms, 50 k-points, spin-polarised): 9.8 to 42 min each on 32 vCPUs (AMD EPYC), summing to 91 min.", "PBE0 single point, with its SCF unconverged, 3 runs (24 atoms, 50 k-points, spin-polarised): 88 s to 7.0 min each on 32 vCPUs, summing to 12 min.", "PBE0 relaxation, 3 runs (24 atoms, 50 k-points, spin-polarised): from 26 min (9 steps) to 86 min (11 steps) on 32 vCPUs (AMD EPYC), summing to 2.5 h.", "Together these used 321 vCPU-hours."]}}